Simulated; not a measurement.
{"conductor": "Mo (bcc)", "boundary": "Σ19 (116)[1-10] symmetric tilt boundary", "disorientation_deg": 26.5, "guest": "Sc", "series": ["The resistance that guests add to the Σ19 (116)[1-10] symmetric tilt boundary of Mo (bcc)", "The resistance that Sc adds to conductors' grain boundaries"], "method": "Landauer transmission at zero bias between two semi-infinite perfect crystals, from plane-wave PAW DFT in our DFT code, in r²SCAN, PBEsol and LAK (the meta-GGA of Lebeda, Aschebrock and Kümmel), all on one structure. The junction's potential comes from a slab of 195 atoms, with about 15 Å or more of each crystal, k-points that span 38 Å or more, a Gaussian smearing of 0.1 eV and no search for lower electronic states. Each crystal's potential comes from a bulk run of its own. The plane waves fade out smoothly around 450 eV in r²SCAN, 300 eV in PBEsol and 570 eV in LAK. The conductance per area, G, is averaged over the electrons' energies at 300 K, with the atoms at rest, and is summed over 292 inequivalent k-points in r²SCAN, which the program refined. With G₁ and G₂ the perfect crystals' ballistic conductances, the specific resistance is 1/G − (1/G₁ + 1/G₂)/2, a formula that takes the arriving electrons' directions to be randomised. 1 fΩ m² is 10⁻¹⁵ Ω m². Those sizes and methods are of the cell with 1.63 guests per nm². The clean boundary has the same cutoffs, in its own repeat.", "structure_found_by": "The clean boundary is flat, ordered and at 0 K. 2,052 trials on interatomic potentials, ranked by the learned potential PET-MAD, proposed its forms. r²SCAN relaxed the best in a periodic bicrystal, whose boundaries are about 14 Å apart, and this is the lowest that ended soundly, or the simplest that ties with it. It was then set between two perfect crystals at r²SCAN's lattice, which were held at the offset of that bicrystal's grains, and r²SCAN relaxed the 20 Å between them again, in a slab with about 7 Å or more of each. At 1.63 guests per nm², a learned potential proposed the guest's sites, r²SCAN relaxed 7 of them, and the lowest sound one was taken. Every cell was relaxed as a bicrystal with guests at one of its two boundaries, whose grains could part and slide, and then between perfect crystals as the clean one was. The guests are an ordered array, and not a random one. The dilute guest had no moment over 0.1 μB, so no cell has spin.", "tests": "On 15 ordered grain boundaries in 11 conductors, 25 Å of each crystal in the slab changed the resistance by at most 0.5%. Relaxing a region about 10 Å thicker around each of those boundaries changed its resistance by at most 2%. As a second code, SIESTA with TBtrans repeated 200 of our smaller ordered boundaries in PBEsol, on the same structures and by the same formula. Of those, 95 had a guest, and 183 were drawn at random. It gave no result on 2 more. Our DFT code's whole resistance differed from SIESTA's by a median 1.3%, and by at most 20%. In seven null tests, in which the guest was the host's own atom in a shaken supercell, the resistance came within 1.5% of the clean boundary's, and our margin for a real change is twice that. Without the refined run, what the guests add in the main method moved by a median 0.2% of the clean boundary's resistance, and by at most 3%, in 51 cells of 19 cases. A null test at copper's coherent twin was then 3.6% off, so without that run the margin is 7% at a boundary that reflects under a tenth.", "lab_check": "We found no usable measurement of what a known amount of an impurity adds to a boundary's resistance. On elemental metals' clean boundaries this method missed its lab check, as in earlier studies, since real polycrystals resisted up to several times as much.", "the_dilute_site": {"about": "In r²SCAN, PBEsol and RPBE, on r²SCAN's structures, scaled to each method's lattice, at a fixed length and at 0 K. A negative energy favours the boundary over the guest's lowest site in the bulk. In 20 tests, twice the area moved such an energy by about 0.04 eV on average (3 to 6% of the mean size), and by 0.2 eV at most. The lab check above isn't of these energies.", "sort": "an added atom", "distance_from_the_boundary's_plane_A": 0.53, "segregation_energy_eV": {"r²SCAN": -1.27, "PBEsol": -1.25, "RPBE": -1.27}}, "by_coverage": [{"guests_per_nm2": 1.63, "guests'_spacing_along_their_rows_and_between_those_A": [8.2, 7.5], "doubts": ["Some of these results are doubtful; see the notes after them."], "results": {"r²SCAN": {"specific_resistance_fOhm_m2": 0.903, "conductance_per_fOhm_m2": 0.5835, "perfect_crystal's_ballistic_conductance_per_fOhm_m2": 1.23, "percent_of_channels_reflected": 52.7, "program's_estimate_of_the_k_sum's_error_in_the_conductance_percent": 0.8}, "PBEsol": {"specific_resistance_fOhm_m2": 0.861, "conductance_per_fOhm_m2": 0.6069, "perfect_crystal's_ballistic_conductance_per_fOhm_m2": 1.27, "percent_of_channels_reflected": 52.2, "program's_estimate_of_the_k_sum's_error_in_the_conductance_percent": 0.9}, "LAK": {"specific_resistance_fOhm_m2": 0.955, "conductance_per_fOhm_m2": 0.5571, "perfect_crystal's_ballistic_conductance_per_fOhm_m2": 1.19, "percent_of_channels_reflected": 53.2, "program's_estimate_of_the_k_sum's_error_in_the_conductance_percent": 0.7}}, "clean_boundary's_specific_resistance_fOhm_m2": {"r²SCAN": 0.851, "PBEsol": 0.82, "LAK": 0.897}, "added_resistance_fOhm_m2": {"r²SCAN": 0.052, "PBEsol": 0.041, "LAK": 0.058}, "added_as_percent_of_the_clean": {"r²SCAN": 6, "PBEsol": 5, "LAK": 6}, "agreement": "All 3 methods with a value have it raise the resistance, by 5% to 6%.", "in_r²SCAN": {"guest's_neighbours_within_1.25_times_its_shortest_bonds_A": {"Mo": [2.73, 3.07, 3.07, 3.12, 3.12, 3.21, 3.21, 3.23, 3.23, 3.23, 3.23, 3.39, 3.39, 3.4, 3.4, 3.41, 3.41]}, "widening_over_the_clean_boundary_A": 0.23, "grains'_slide_from_the_start_A": 0.06, "largest_change_in_a_distance_under_3.5_A_from_the_start_A": 0.05, "guest's_Bader_charge_e": 1.55}, "notes_on_the_results": {"doubts": ["In r²SCAN and PBEsol and LAK this cell or the clean one lacks the second, refined self-consistent run, so their difference is less sure."]}}], "the_boundary": {"about": "In r²SCAN, for the clean boundary in the periodic bicrystal. A bond joins atoms within 3.8 Å. An atom is disturbed if its neighbours lie, as a root mean square, over a tenth of the shortest bond from their places in either grain.", "lattice_constants_A": [3.151, 3.151, 3.151], "energy_J_m2": 2.155, "excess_volume_A3_per_A2": 0.3, "repeat's_area_A2": 30.6, "the_boundary's_plane_is": "no mirror or glide plane", "disturbed_atoms_per_nm2": 32.7, "net_bonds_missing_per_nm2": 13.1, "shortest_distances_A": {"bicrystal": {"Mo–Mo": 2.55}, "bulk": {"Mo–Mo": 2.73}}}, "structure_at_1.63_guests_per_nm2": {"guest's_place_among_the_atoms_between_counted_from_0": 39, "repeat_in_the_plane_A": [[4.4559, 6.867, 0.0], [-4.4559, 6.867, 0.0]], "lower_crystal": {"fills_the_heights_below_A": 4.004, "vectors_A": [[-4.4559, 0.0, 0.0], [0.0, -6.867, 0.0], [2.2279, 2.1685, 0.5111]], "atoms_A": [["Mo", 1.115, 5.707, 7.326]]}, "atoms_between_A": [["Mo", -3.341, 6.429, 4.259], ["Mo", 1.114, 6.429, 4.259], ["Mo", -1.113, 8.601, 4.768], ["Mo", -1.113, 1.733, 4.769], ["Mo", 1.115, 10.768, 5.284], ["Mo", 1.114, 3.901, 5.284], ["Mo", -1.113, 6.071, 5.795], ["Mo", 3.342, 6.071, 5.797], ["Mo", 1.114, 8.24, 6.3], ["Mo", -3.341, 8.24, 6.3], ["Mo", -1.113, 3.533, 6.825], ["Mo", -1.113, 10.407, 6.817], ["Mo", 1.113, 5.71, 7.322], ["Mo", -3.34, 5.71, 7.322], ["Mo", -1.113, 7.874, 7.844], ["Mo", 3.343, 7.871, 7.846], ["Mo", 1.115, 3.179, 8.359], ["Mo", 1.114, 10.046, 8.359], ["Mo", -1.113, 5.343, 8.857], ["Mo", 3.343, 5.35, 8.863], ["Mo", -3.336, 7.521, 9.364], ["Mo", 1.109, 7.521, 9.364], ["Mo", -1.113, 9.697, 9.892], ["Mo", -1.113, 2.802, 9.911], ["Mo", 1.11, 4.983, 10.351], ["Mo", 1.119, 11.85, 10.351], ["Mo", 3.343, 7.153, 10.924], ["Mo", -1.113, 7.176, 10.93], ["Mo", 1.115, 2.454, 11.432], ["Mo", 1.114, 9.321, 11.432], ["Mo", -1.113, 4.64, 11.89], ["Mo", -1.113, 11.544, 11.916], ["Mo", 1.06, 6.832, 12.39], ["Mo", -3.287, 6.832, 12.39], ["Mo", -1.113, 8.982, 12.994], ["Mo", -1.113, 1.903, 13.056], ["Mo", 1.065, 4.289, 13.296], ["Mo", 1.164, 11.156, 13.296], ["Mo", -1.113, 10.896, 14.747], ["Sc", -1.113, 6.466, 14.748], ["Mo", -1.113, 3.735, 14.747], ["Mo", 2.097, 6.479, 14.743], ["Mo", 0.132, 13.346, 14.743], ["Mo", 1.223, 1.89, 14.748], ["Mo", 1.007, 8.756, 14.748], ["Mo", 1.067, 4.293, 16.193], ["Mo", 1.162, 11.16, 16.193], ["Mo", -1.113, 1.906, 16.435], ["Mo", -1.113, 8.984, 16.5], ["Mo", -3.288, 6.833, 17.103], ["Mo", 1.062, 6.833, 17.103], ["Mo", -1.113, 11.546, 17.576], ["Mo", -1.113, 4.641, 17.599], ["Mo", 1.114, 2.456, 18.059], ["Mo", 1.115, 9.322, 18.058], ["Mo", -1.113, 7.18, 18.558], ["Mo", 3.343, 7.157, 18.565], ["Mo", 1.11, 4.987, 19.14], ["Mo", 1.119, 11.854, 19.14], ["Mo", -1.113, 2.806, 19.58], ["Mo", -1.113, 9.701, 19.601], ["Mo", -3.336, 7.529, 20.127], ["Mo", 1.109, 7.529, 20.127], ["Mo", 3.343, 5.356, 20.631], ["Mo", -1.113, 5.348, 20.636], ["Mo", 1.115, 3.184, 21.131], ["Mo", 1.114, 10.051, 21.131], ["Mo", 3.343, 7.878, 21.642], ["Mo", -1.113, 7.88, 21.644], ["Mo", 1.113, 5.716, 22.172], ["Mo", -3.34, 5.716, 22.172], ["Mo", -1.113, 3.54, 22.666], ["Mo", -1.113, 10.414, 22.674], ["Mo", 1.114, 8.248, 23.191], ["Mo", -3.341, 8.248, 23.191], ["Mo", -1.113, 6.078, 23.702], ["Mo", 3.343, 6.079, 23.699], ["Mo", 1.115, 10.771, 24.207], ["Mo", 1.114, 3.904, 24.207]], "upper_crystal": {"fills_the_heights_above_A": 24.464, "vectors_A": [[4.4559, 0.0, 0.0], [0.0, 6.867, 0.0], [-2.2279, -2.1685, 0.5111]], "atoms_A": [["Mo", 1.115, 3.185, 21.142]]}}, "run_times": ["r²SCAN relaxation between two leads, in our DFT code (67 atoms): 13 s on one H200.", "r²SCAN relaxation of a bicrystal and its third vector, in our DFT code, 2 runs (108 to 109 atoms): 139 to 140 s each on 32 vCPUs (AMD EPYC, Intel Xeon).", "r²SCAN relaxation between two leads, in our DFT code (135 atoms): 16 s on one H100.", "r²SCAN transmission in our DFT code (195 atoms): 167 s on one H100.", "PBEsol transmission in our DFT code, 2 runs (97 to 195 atoms): 62 to 153 s each on one H100.", "LAK transmission in our DFT code, 2 runs (97 to 195 atoms): 2,414 to 5,073 s each on 32 vCPUs (AMD EPYC 9755, Intel Xeon).", "r²SCAN transmission in our DFT code (97 atoms): 1,720 s on 32 vCPUs (Intel Xeon)."]}